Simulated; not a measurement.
{"formula": "Y5AgTe4", "space_group": "I4/m", "property": "relaxed structure and formation energy", "method": {"name": "r²SCAN+rVV10", "program": "dft", "known_error": "On compounds with a large volume per atom in our tests, it missed measured formation enthalpies by 0.06 eV per atom and volumes by 1.7% on average. Its competing phases and elements may have used any of our builds. Put on one zero, their energies agreed within 0.13 meV per atom in nine of ten, but about one magnetic run in fifty ended in another state."}, "notes": ["A learned potential took the relaxation's first steps, and DFT finished it. No distortion of lower symmetry was looked for, except any that an order of spins or orbitals brings, so the crystal may be unstable against one.", "The values with spin–orbit coupling rest on a further run, with no atom moved. All the others leave it out.", "The hull is built from a list of measured and predicted phases of these elements, in the same method. Most of those were relaxed by a learned potential and then loosely by DFT, which in a few left the potential's cell as it was.", "In our tests the cohesive energies of 22 transition metals missed by 0.4 eV per atom on average, and a compound carries its elements' errors in proportion.", "The states at the Fermi level are averaged over about 0.1 eV.", "A label such as Y1 counts that element's sites, in the structure's order.", "The formation energy is relative to fcc Ag, hcp Y (ferromagnetic in r²SCAN+rVV10, unlike the real metal; the moments lower that metal by about 40 meV per Y atom) and trigonal Te.", "Our list of phases has no other structure of this formula, so none was compared."], "values": {"formation_energy_eV_per_atom": -1.305, "energy_above_hull_meV_per_atom": 21, "cohesive_energy_eV_per_atom": 4.8, "band_gap_eV": 0.0, "states_at_fermi_level_per_eV_per_atom": 0.33, "unenhanced_sommerfeld_coefficient_mJ_per_K2_per_mol_of_atoms": 0.77, "density_g_per_cm3": 6.19, "volume_Å3_per_atom": 28.5, "magnetic_order": "none", "formation_energy_with_spin_orbit_eV_per_atom": -1.299, "band_gap_with_spin_orbit_eV": 0.0, "states_at_fermi_level_with_spin_orbit_per_eV_per_atom": 0.33, "dimensions_of_bonding": 3, "is_polar": false, "nearest_neighbours_Å": {"Ag–Y": 2.89, "Y–Te": 3.07}, "neighbours": {"Ag": "6 Y (4 at 2.89 and 2 at 3.07 Å) [octahedron]", "Y1": "2 Ag at 3.07 Å and 4 Te at 3.08 Å", "Y2": "1 Ag at 2.89 Å and 5 Te at 3.07 to 3.12 Å", "Te": "6 Y at 3.07 to 3.12 Å"}, "lowest_mixture_of_other_formulas": [{"formula": "YTe", "space_group": "P6_3/mmc", "share_of_atoms": 0.8, "formation_energy_eV_per_atom": -1.578, "structure_is_by_analogy": true}, {"formula": "YAg", "space_group": "Pm-3m", "share_of_atoms": 0.2, "formation_energy_eV_per_atom": -0.317, "structure_is_from": "the Materials Project"}], "energy_above_that_mixture_meV_per_atom": 21}, "structure": {"cell": {"a": 9.637, "c": 6.136}, "sites": [["Ag", "2a", 0, 0, 0], ["Y", "2b", 0, 0, 0.5], ["Y", "8h", 0.0985, 0.2833, 0], ["Te", "8h", 0.1945, 0.5923, 0]], "relaxed_in": "r²SCAN+rVV10", "before_relaxation": {"source": "a calculated one from the Alexandria database", "space_group": "I4/m", "cell": {"a": 9.693, "c": 6.172}, "sites": [["Ag", "2a", 0, 0, 0], ["Y", "2b", 0, 0, 0.5], ["Y", "8h", 0.1, 0.2869, 0], ["Te", "8h", 0.195, 0.5931, 0]]}}, "notes_on_the_results": {"notes": ["Through its 4 Te, Y1 shares edges with 4 Y, and corners with 12 Y (Y–Te–Y 87 to 174°). Through its 5 Te, Y2 shares edges with 8 Y, and corners with 9 Y (Y–Te–Y 83 to 179°). That count leaves out Ag.", "The YTe in the mixture lies 35 meV per atom below a measured form, which is in space group Fm-3m (COD 9008769).", "The relaxed crystal is itself among the listed phases, one from Alexandria.", "No lower state came from starting with parallel spins."]}, "run_times": {"relaxation_and_ground_state": ["The learned potential PET-MAD, first guess at the structure, which DFT may not use (10 atoms): 14 s on 4 vCPUs (Intel Xeon).", "r²SCAN+rVV10 single point (10 atoms, 32 k-points, spin-polarised): 3 s on one H100 GPU.", "r²SCAN+rVV10 single point, 3 runs (10 atoms, 108 k-points, light settings): from 6 s to 19 s (spin-polarised) on 4 vCPUs (Intel Xeon), summing to 37 s.", "r²SCAN+rVV10 single point (10 atoms, 320 k-points): 7 s on 16 vCPUs (AMD EPYC).", "r²SCAN+rVV10 relaxation (10 atoms, 160 k-points, 5 steps): 13 s on 4 vCPUs (AMD EPYC 9R45).", "r²SCAN+rVV10 single point with band energies (10 atoms, 160 k-points, bands at 112 k-points): 33 s on 4 vCPUs (AMD EPYC).", "r²SCAN+rVV10 single point with density of states (10 atoms, 81 k-points, 648-point k-mesh for the density of states): 10 s on 16 vCPUs (AMD EPYC).", "r²SCAN+rVV10+SOC single point with density of states (10 atoms, 81 k-points, 648-point k-mesh for the density of states): 31 s on 16 vCPUs (AMD EPYC).", "Together these used 19 vCPU-minutes and 3 s of an H100."]}}